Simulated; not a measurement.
{"formula": "Zn6P5", "space_group": "R-3c", "property": "electric field gradients and quadrupole couplings", "method": {"name": "r²SCAN", "program": "dft", "known_error": "In our tests on 74 crystals, 83 quadrupole couplings of various elements lay typically 10% from the measured ones, and within 25% four times in five, though small ones can be far off."}, "notes": ["The gradients are for atoms at rest. Vzz is the tensor's principal value of largest size. A coupling is the size of eQVzz/h, for the isotope's tabulated quadrupole moment Q (Stone, IAEA, INDC(NDS)-0833, 2021). A site's number counts its element's sites in the structure's order."], "caution": "Some of these results are doubtful; see the notes after them.", "values": {"sites": {"Zn": {"Vzz_1e21_V_per_m2": -4.59, "asymmetry": 0.13, "Vzz_axis": "at 14° to its shortest bond (to P)", "isotope": "67Zn", "quadrupole_coupling_size_MHz": 13.6, "highest_NQR_line_MHz": 4.05}, "P1": {"Vzz_1e21_V_per_m2": 5.07, "asymmetry": 0.0}, "P2": {"Vzz_1e21_V_per_m2": -3.2, "asymmetry": 0.45}}}, "structure": {"cell": {"a": 11.032, "c": 10.731}, "sites": [["Zn", "36f", 0.0771, 0.2359, 0.4096], ["P", "12c", 0, 0, 0.1494], ["P", "18e", 0.3454, 0, 0.25]], "relaxed_in": "r²SCAN", "starting_structure": "a guess, made by putting other elements into another crystal's structure, and relaxing or resizing it with learned potentials"}, "ground_state": {"method": "r²SCAN", "program": "dft", "energy_above_hull_meV_per_atom": 98, "magnetic_order": "none"}, "notes_on_the_results": {"notes": ["Among the atoms of Zn, Vzz lies along 6 different directions.", "At P1 and P2, a coarser mesh of k-points may change the gradient by up to a quarter, or by 0.04 × 10²¹ V/m² where it is small.", "The remaining notes are on the crystal's structure and ground state.", "The ground state's Fermi level lies about 0.8 eV below a gap of about 1.3 eV, with 2 holes between them for every 22 atoms."]}, "run_times": {"this_property": ["r²SCAN single point with electric field gradients, 2 runs (22 atoms): 30 s (275 k-points) and 35 s (540 k-points) on 16 vCPUs (Intel Xeon)."]}}